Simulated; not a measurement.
{"formula": "Ba4YMo3O12", "space_group": "Immm", "property": "electric field gradients and quadrupole couplings", "method": {"name": "r²SCAN+U (U = 2.7 eV on Mo)", "program": "dft", "known_error": "In our tests on 74 crystals, none a known magnet or with a U, 83 quadrupole couplings lay typically 10% from the measured ones, but small ones can be far off, and in four salts with nearly degenerate d orbitals Fe's Mössbauer splittings were mostly 1.6 to 3 times too large."}, "notes": ["The gradients are for atoms at rest. Vzz is the tensor's principal value of largest size. A coupling is the size of eQVzz/h, for the isotope's tabulated quadrupole moment Q (Stone, IAEA, INDC(NDS)-0833, 2021). A site's number counts its element's sites in the structure's order.", "The gradients are those of the magnetic state, whose order, uneven filling of the orbitals or slight distortion can give a site a gradient or an asymmetry that the structure's symmetry forbids. Where it makes a site's atoms differ, the largest is given. An NQR line leaves out the hyperfine field of that order, which would split it.", "The remaining notes are on the crystal's structure and ground state.", "The gap in r²SCAN+U may be too narrow, but a U on Mo or W can also open a gap in a crystal that is really a metal.", "r²SCAN+U can choose the wrong magnetic order, or give one to a crystal that really has none.", "With a U, an order of the d orbitals can distort a crystal far more than it really does."], "caution": "Some of these results are doubtful; see the notes after them.", "structure": {"cell": {"a": 8.256, "b": 8.275, "c": 8.354}, "sites": [["Ba", "8k", 0.25, 0.25, 0.25], ["Y", "2a", 0, 0, 0], ["Mo", "2b", 0, 0.5, 0.5], ["Mo", "2c", 0.5, 0.5, 0], ["Mo", "2d", 0.5, 0, 0.5], ["O", "4e", 0.2639, 0, 0], ["O", "4f", 0.2376, 0.5, 0], ["O", "4g", 0, 0.2627, 0], ["O", "4h", 0, 0.2484, 0.5], ["O", "4i", 0, 0, 0.2654], ["O", "4j", 0.5, 0, 0.2561]], "relaxed_in": "r²SCAN+U (U = 2.7 eV on Mo)", "starting_structure": "a calculated one from the Alexandria database"}, "values": {"sites": {"Ba": {"Vzz_1e21_V_per_m2": -2.32, "asymmetry": 0.78, "isotope": "137Ba", "quadrupole_coupling_size_MHz": 13.3, "highest_NQR_line_MHz": 7.27}, "Y": {"Vzz_1e21_V_per_m2": 2.71, "asymmetry": 0.08}, "Mo1": {"Vzz_1e21_V_per_m2": 16.4, "asymmetry": 0.66, "isotope": "95Mo", "quadrupole_coupling_size_MHz": 8.73, "highest_NQR_line_MHz": 2.44}, "Mo2": {"Vzz_1e21_V_per_m2": -13.4, "asymmetry": 0.64, "isotope": "95Mo", "quadrupole_coupling_size_MHz": 7.12, "highest_NQR_line_MHz": 2.0}, "Mo3": {"Vzz_1e21_V_per_m2": -15.8, "asymmetry": 0.99, "isotope": "95Mo", "quadrupole_coupling_size_MHz": 8.4, "highest_NQR_line_MHz": 2.23}, "O1": {"Vzz_1e21_V_per_m2": 2.19, "asymmetry": 0.65, "Vzz_axis": "along b", "isotope": "17O", "quadrupole_coupling_size_MHz": 1.36, "highest_NQR_line_MHz": 0.38}, "O2": {"Vzz_1e21_V_per_m2": 4.37, "asymmetry": 0.15, "Vzz_axis": "along a (towards a neighbouring Mo)", "isotope": "17O", "quadrupole_coupling_size_MHz": 2.71, "highest_NQR_line_MHz": 0.808}, "O3": {"Vzz_1e21_V_per_m2": -1.93, "asymmetry": 0.5, "Vzz_axis": "along c", "isotope": "17O", "quadrupole_coupling_size_MHz": 1.19, "highest_NQR_line_MHz": 0.342}, "O4": {"Vzz_1e21_V_per_m2": 5.26, "asymmetry": 0.0, "Vzz_axis": "along b (towards a neighbouring Mo)", "isotope": "17O", "quadrupole_coupling_size_MHz": 3.26, "highest_NQR_line_MHz": 0.977}, "O5": {"Vzz_1e21_V_per_m2": -1.76, "asymmetry": 0.73, "Vzz_axis": "along a", "isotope": "17O", "quadrupole_coupling_size_MHz": 1.09, "highest_NQR_line_MHz": 0.301}, "O6": {"Vzz_1e21_V_per_m2": 6.05, "asymmetry": 0.45, "Vzz_axis": "along c (towards a neighbouring Mo)", "isotope": "17O", "quadrupole_coupling_size_MHz": 3.75, "highest_NQR_line_MHz": 1.08}}}, "ground_state": {"method": "r²SCAN+U", "program": "dft", "energy_above_hull_meV_per_atom": 17, "magnetic_order": "antiferromagnetic"}, "notes_on_the_results": {"notes": ["By Löwdin's projections, O2's p orbital along the axis of Vzz holds 1.58 electrons, and the two across it 1.68 each on average; O4's p orbital along the axis of Vzz holds 1.58 electrons, and the two across it 1.70 each on average; O6's p orbital along the axis of Vzz holds 1.57 electrons, and the two across it 1.71 each on average. These counts move charge from anions to cations, so they compare only between sites with like neighbours, and to about 0.03 electron. In our tests an imbalance of under 0.2 electron followed the gradient poorly.", "Where the asymmetry is near 1, Vzz's sign and axis say little.", "The remaining notes are on the crystal's structure and ground state.", "The crystal's relaxation began in space group Im-3m with 20 atoms in the primitive cell, and didn't keep that symmetry.", "The electrons with a U may settle in several states, and this is the lowest that a search found in this cell."]}, "run_times": {"this_property": ["r²SCAN+U single point with electric field gradients (40 atoms, 96 k-points, spin-polarised): 42 s on 16 vCPUs (AMD EPYC).", "r²SCAN+U single point (40 atoms, 96 k-points, spin-polarised): 86 s on 16 vCPUs (Intel Xeon).", "Together these used 34 vCPU-minutes."]}}